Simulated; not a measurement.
{"step": "SiHI* → SiI* + H*", "face": "Cu(111)", "about": "Part of a network of reactions for the thermal atomic layer deposition of Cu on itself. The slab was cut from the crystal at rev-vdW-DF2's lattice (a = 3.608 Å), and is 6.2 Å thick, with its lowest 50% of atoms held. In rev-vdW-DF2's tests of this slab with Cl, CO and an adatom, a finer k-mesh than the energies' moved an energy of adsorption by up to 0.02 eV (1.4%), a wider cell (where the site was the same) by 0.03 eV (2.2%), and more held layers by 0.04 eV (3.0%), where the percentages are of those energies' mean size.", "method": "Plane-wave PAW DFT in our DFT code. rev-vdW-DF2 made the structures and vibrations, from starts that learned potentials proposed, and r²SCAN+rVV10, optB88-vdW and RPBE are single points on those structures. optB88-vdW is close kin to rev-vdW-DF2, so their agreement shows little, and RPBE has no dispersion, so it binds large fragments too weakly. A star marks what is adsorbed. Each fragment is alone in its cell on a clean face, where a film that grows is crowded and rough. Energies are electronic, with no zero-point energy unless they say so. The slab is Cu64, with its lowest 32 atoms held, in a cell of 0.90 nm² by 22.5 Å, with a dipole correction. Its k-mesh is 2×2 shifted for structures and 4×4 shifted for energies, which are extrapolated from a Gaussian smearing of 0.2 eV. Each energy had a search for lower electronic states. rev-vdW-DF2's also tested for a magnet, and the other methods have spin only where it found one. Wavenumbers are with the slab held still, so by the reduced mass the stretch of a bond to one of its atoms is too low, by up to about half where that atom is much the lighter. Reactants and products are each at their lowest found, and apart, from runs that aren't among those timed here. Atoms count as bonded within 1.22 times the sum of their covalent radii plus 0.1 Å, and hollows of different stacking aren't told apart.", "search": "The learned potential PET-MAD began 18 scans and 40 guesses with the bonds half made, and refined the lowest, which it also tried at 24 other places. Another learned potential climbed from 32 copies of the lowest tops. DFT tried 1 of the lowest paths, and a lower one may exist. Moves between sites and conformers are taken to be faster than the step. One calculator jumped between all these structures, which is the likely cause of any warning on its trajectory's energy.", "known_errors": ["Against 15 barriers of small molecules on Ru, Rh, Ir and NiAl, derived from measurements (three are those of functionals that match molecular beams, one of them RPBE), the mean absolute error was 0.41 eV (46% of the mean size) in rev-vdW-DF2, 0.50 (55%) in r²SCAN+rVV10, 0.35 (39%) in optB88-vdW and 0.16 (18%) in RPBE. On average rev-vdW-DF2 put the 7 from the gas 0.56 eV (77%) too low, the 5 splittings on the surface 0.29 eV (31%) too low and the 3 recombinations 0.28 eV (22%) too high. In rev-vdW-DF2, 29 differences between them of over 0.2 eV (0.87 on average) were 58% off, and 86% had the right sign. So rev-vdW-DF2 missed our pass mark (0.2 eV and 25%, with differences under 50% off and 85% right in sign). RPBE met it. Trends between faces are barely tested. No measured case had a halogen, a precursor or a large ligand, or was on Mo or a silicide.", "A random 162 steps were searched again on PET-MAD alone, about three times as hard and from another seed. In rev-vdW-DF2 its top was over 0.1 eV lower (about 14% of a typical barrier) in 24, and that much higher in 11. Only 10 of the lower ones were converged saddles that lead to the products, and those were at most 0.5 eV lower.", "As a test of the program alone, VASP made r²SCAN+rVV10 single points on the same structures for 1099 steps of smaller fragments without spin. Its barriers differed from our DFT code's by a mean 0.004 eV (0.6% of their mean size), and by at most 0.03."], "outcome": "The top is a saddle that was converged on DFT's forces, with a negative curvature along its mode. DFT relaxations from its two sides gave the structures before and after it. Those could stop at 0.05 eV/Å, so either may be a shelf and no true minimum.", "top_above_the_reactants_eV": {"rev-vdW-DF2": 0.41, "r²SCAN+rVV10": 0.42, "optB88-vdW": 0.46, "RPBE": 0.22, "range": "0.24 eV, 64% of their mean size (0.05 eV without RPBE)"}, "reaction_energy_eV": {"rev-vdW-DF2": 0.06, "r²SCAN+rVV10": 0.02, "optB88-vdW": 0.11, "RPBE": -0.12, "range": "0.23 eV, of values near zero (0.09 eV without RPBE)", "signs": "differ, but only by RPBE's"}, "rates": {"about": "By transition-state theory, at kT/h over the highest in free energy of the top and the two sides, with no tunnelling, diffusion or count of equivalent paths. Where two fragments meet, a constant is per site, and is to be multiplied by both coverages. The adsorbate's atoms vibrate harmonically on a rigid slab, with imaginary modes and those under 50 cm⁻¹ raised to that, which understates the entropy of what is loosely bound.", "°C": [200, 300, 400], "forward": {"rev-vdW-DF2_zero_point_change_to_the_top_eV": -0.07, "rev-vdW-DF2_prefactor_over_the_top_at_300_°C_per_s": "4.1e+12", "log10_rate_constant_per_s": {"rev-vdW-DF2": [9.0, 9.6, 10.1], "r²SCAN+rVV10": [8.9, 9.6, 10.0], "optB88-vdW": [8.4, 9.2, 9.7], "RPBE": [11.0, 11.3, 11.5], "range": [2.6, 2.1, 1.8], "range_without_RPBE": [0.6, 0.4, 0.4]}}, "backward": {"rev-vdW-DF2_zero_point_change_to_the_top_eV": -0.06, "rev-vdW-DF2_prefactor_over_the_top_at_300_°C_per_s": "1.3e+13", "log10_rate_constant_per_s": {"rev-vdW-DF2": [10.0, 10.6, 11.0], "r²SCAN+rVV10": [9.4, 10.1, 10.6], "optB88-vdW": [9.9, 10.5, 11.0], "RPBE": [10.0, 10.6, 11.0], "range": [0.6, 0.5, 0.4], "range_without_RPBE": [0.6, 0.5, 0.4]}}}, "in_rev-vdW-DF2": {"apart": {"SiHI*": "Si to 3 Cu; I to 1 Cu", "H*": "H to 3 Cu", "SiI*": "Si to 3 Cu"}, "along_the_path": {"before": {"eV_against_the_top_on_the_structures_mesh": -0.17, "parting_Si1–H2_Å": 1.61, "bonded": "Si to 3 Cu; H to 1 Cu"}, "top": {"eV_against_the_top_on_the_structures_mesh": 0.0, "parting_Si1–H2_Å": 1.99, "bonded": "Si to 3 Cu; H to 2 Cu"}, "after": {"eV_against_the_top_on_the_structures_mesh": -0.35, "parting_Si1–H2_Å": 4.04, "bonded": "Si to 3 Cu; H to 3 Cu"}}, "at_the_top": {"bonds_to_the_slab_Å": {"Si1–Cu(s)": [2.24, 2.28, 2.37], "H2–Cu(s)": [1.67, 1.86]}, "own_bonds_Å": {"Si1–I3": 2.46}, "bader_charge_e": 0.03, "bader_charges_e": {"Si1": 0.72, "H2": -0.28, "I3": -0.41}, "work_function_eV": {"clean": 5.02, "with_it": 4.92}, "d_band_centre_of_the_bonded_atoms_when_clean_eV": -2.44, "largest_move_of_a_slab_atom_Å": 0.2, "wavenumbers_cm-1": "443i 17 25 100 130 214 441 564 1197", "structure_Å": "Si1 0.00 0.00 1.67; H2 1.92 -0.21 1.19; I3 0.29 0.03 4.11; Cu(s) -1.50 -0.96 0.10; Cu(s) -0.33 1.42 -0.03; Cu(s) 1.11 -1.08 0.00; Cu(s) 2.26 1.25 0.09"}}, "run_times": ["a search for a fragment's poses with the learned potential PET-MAD (67 atoms): 239 s on 16 vCPUs (Intel Xeon).", "a search for a step's saddles with the learned potential PET-MAD (67 atoms): 971 s on 16 vCPUs (Intel Xeon).", "rev-vdW-DF2 search for a saddle and its ends in our DFT code, with the learned potential PET-MAD choosing the steps (67 atoms): 430 s on 16 vCPUs (Intel Xeon).", "rev-vdW-DF2 relaxation of a slab in our DFT code (64 atoms): 33 s on 16 vCPUs (AMD EPYC).", "rev-vdW-DF2 single point on a slab in our DFT code, with a search for lower electronic states, 3 runs (64 to 67 atoms): 61 to 423 s each on 16 vCPUs (AMD EPYC, Intel Xeon).", "r²SCAN+rVV10 single point on a slab in our DFT code, with a search for lower electronic states, 2 runs (64 to 67 atoms): 143 to 156 s each on 16 vCPUs (AMD EPYC).", "optB88-vdW single point on a slab in our DFT code, with a search for lower electronic states, 2 runs (64 to 67 atoms): 51 to 78 s each on 16 vCPUs (AMD EPYC).", "RPBE single point on a slab in our DFT code, with a search for lower electronic states, 2 runs (64 to 67 atoms): 42 to 46 s each on 16 vCPUs (AMD EPYC).", "searches for saddles and their ends with a learned potential, and not DFT (67 atoms): 11 s on one shared H100.", "rev-vdW-DF2 force constants of an adsorbate by finite differences in our DFT code (67 atoms): 458 s on 16 vCPUs (Intel Xeon)."]}